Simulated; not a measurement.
{"material": "amorphous Mg₀.₈Hf₀.₂O₁.₂ on GaN", "family": "amorphous insulators on GaN and silicon carbide", "design": {"channel": "GaN", "host": "Mg", "guest": "Hf", "share": 0.2, "nitrogen": 0}, "what": "one cell of amorphous Mg₀.₈Hf₀.₂O₁.₂", "formula": "Hf11Mg44O66", "method": "Quenched from the melt with the learned potential PET-MAD, which also gave the vibrations, and relaxed with its cell in r²SCAN (our DFT code). The gap with vibrations is from one snapshot, so its difference from the gap at rest is noisy. A gap is at Γ. It passes over one filled level for every 20 anions, and up to as many empty ones that are spread over fewer than ten atoms. The optical permittivity is from r²SCAN in VASP.", "check_against_measurements": {"summary": "Barriers for holes were compared with 18 photoemission values from three groups, mostly of simple oxides on GaN. A change of insulator within one group's values was 0.63 eV off, against 1.03 eV for predicting no change, but among the metal oxides alone it was hardly better than predicting no change. Barriers for electrons failed the same check (1.6 eV off, no better than no change), and oxynitrides, the interface's own dipole and the other properties are unchecked.", "properties": {"barrier for holes": {"bar": "missed, with an error in a change of 0.63 eV, where 0.5 was allowed and predicting no change gives 1.03", "least_change_taken_as_resolved": "0.65 eV"}}, "failed": {"barrier for electrons": "an error in a change of 1.63 eV, against a bar of 0.50 and 1.60 for predicting no change"}}, "known_limit": "Against 12 measured cases on GaN and SiC, ten of this method's conduction edges were within about 0.8 eV, as often high as low. MgO's was about 3 eV too low, and that of an oxide of Al and Ti 1.5 eV too high. So a change in the barrier for electrons between insulators was no better than predicting none.", "caveats": ["By our own rule, a cell is partly crystallised if its cations' strongest Bragg peak is over half a perfect crystal's. Glassy ones have 0.15 to 0.4 of it, and some lie between.", "The hybrid's gaps of these glasses can miss those of real films by about 2 eV either way. Silica's is 9.9 eV against a measured 8.9 (Afanas'ev and Stesmans, 2000), and MgO's barriers on GaN are 2.3 eV for holes and 0.1 for electrons, against a measured 1.2 and 2.8 (Supardan and colleagues, 2019)."], "quench_ps": 14.7, "partly_crystallised": false, "density_g_cm3": 4.659, "optical_permittivity_zz": 3.152, "gap_ev": {"r2scan": 3.942, "hse06": 4.915, "dielectric_dependent_pbe0": 6.28, "dielectric_dependent_pbe0_with_vibrations": 5.972}, "cations": {"Hf": {"anions_around": 5.818, "median_bond_angstrom": 2.088}, "Mg": {"anions_around": 4.727, "median_bond_angstrom": 2.043}}, "largest_force_left_ev_angstrom": 0.024, "structure_from_learned_potential": {"lattice_angstrom": [[11.395, 0.0, 0.0], [0.0, 11.395, 0.0], [0.0, 0.0, 11.395]], "sites_fractional": [["Mg", 0.9974, 0.8191, 0.2809], ["Mg", 0.2327, 0.7338, 0.895], ["Mg", 0.3356, 0.9746, 0.8571], ["Hf", 0.5505, 0.318, 0.1365], ["Mg", 0.4009, 0.4966, 0.305], ["O", 0.7251, 0.3075, 0.0696], ["O", 0.3472, 0.7616, 0.441], ["O", 0.773, 0.0397, 0.1884], ["Mg", 0.1256, 0.6451, 0.6719], ["Mg", 0.1555, 0.1593, 0.5028], ["O", 0.6287, 0.7721, 0.35], ["Mg", 0.3393, 0.7695, 0.6166], ["O", 0.6796, 0.2756, 0.5526], ["O", 0.8656, 0.7255, 0.819], ["Mg", 0.027, 0.7776, 0.0293], ["Mg", 0.097, 0.016, 0.9639], ["O", 0.5293, 0.4943, 0.1664], ["Mg", 0.3043, 0.3834, 0.5758], ["O", 0.1198, 0.3844, 0.1436], ["Mg", 0.7951, 0.3737, 0.2169], ["O", 0.2547, 0.5926, 0.2693], ["O", 0.3808, 0.9196, 0.6915], ["O", 0.9538, 0.9136, 0.9513], ["Mg", 0.8011, 0.9002, 0.0838], ["O", 0.6744, 0.8555, 0.7808], ["O", 0.5438, 0.5688, 0.3784], ["Mg", 0.5965, 0.9948, 0.8544], ["O", 0.7543, 0.0906, 0.4151], ["Mg", 0.3981, 0.0884, 0.6608], ["O", 0.7756, 0.5518, 0.9495], ["O", 0.6866, 0.7517, 0.084], ["Mg", 0.1802, 0.202, 0.7849], ["Mg", 0.6465, 0.1264, 0.2811], ["O", 0.4212, 0.3866, 0.4417], ["O", 0.2916, 0.5238, 0.0009], ["O", 0.3822, 0.9234, 0.2335], ["O", 0.7749, 0.555, 0.2349], ["O", 0.3959, 0.4311, 0.7413], ["Hf", 0.631, 0.6549, 0.5068], ["Mg", 0.8328, 0.6405, 0.0962], ["O", 0.3313, 0.1991, 0.5519], ["Mg", 0.6943, 0.4034, 0.9309], ["Mg", 0.4698, 0.8713, 0.3812], ["Mg", 0.7466, 0.4186, 0.6467], ["Mg", 0.1324, 0.9217, 0.6936], ["Mg", 0.5345, 0.7864, 0.0058], ["Hf", 0.9432, 0.5573, 0.8761], ["Hf", 0.245, 0.4789, 0.8273], ["Mg", 0.8675, 0.5761, 0.3906], ["O", 0.192, 0.7428, 0.0617], ["O", 0.9713, 0.3903, 0.8886], ["Mg", 0.4592, 0.5533, 0.0192], ["O", 0.9536, 0.905, 0.6655], ["Hf", 0.0446, 0.4186, 0.5637], ["O", 0.127, 0.0893, 0.6572], ["O", 0.4612, 0.7027, 0.136], ["Mg", 0.9123, 0.2523, 0.8018], ["Hf", 0.1927, 0.6832, 0.4141], ["O", 0.8399, 0.0929, 0.7416], ["O", 0.5284, 0.6513, 0.8984], ["O", 0.148, 0.7871, 0.5812], ["O", 0.9848, 0.138, 0.4594], ["Hf", 0.2088, 0.9909, 0.2298], ["Hf", 0.8458, 0.9197, 0.8123], ["O", 0.9212, 0.3071, 0.6267], ["Mg", 0.4276, 0.0224, 0.0962], ["Mg", 0.5521, 0.8803, 0.6565], ["O", 0.3458, 0.1412, 0.8127], ["O", 0.5141, 0.3715, 0.9669], ["O", 0.9941, 0.6015, 0.037], ["O", 0.1696, 0.8267, 0.292], ["Mg", 0.0689, 0.3041, 0.9956], ["O", 0.3806, 0.3154, 0.2122], ["Mg", 0.8319, 0.6625, 0.6633], ["O", 0.7916, 0.7417, 0.5207], ["Mg", 0.0581, 0.3388, 0.3037], ["Mg", 0.6031, 0.3934, 0.4348], ["O", 0.1612, 0.3276, 0.4519], ["Mg", 0.6935, 0.6772, 0.8522], ["Mg", 0.7258, 0.135, 0.0535], ["O", 0.572, 0.0815, 0.6977], ["O", 0.0349, 0.0062, 0.2009], ["Mg", 0.1537, 0.5703, 0.1112], ["O", 0.5831, 0.9324, 0.5], ["Hf", 0.6117, 0.6499, 0.2225], ["Hf", 0.3692, 0.227, 0.3803], ["O", 0.7428, 0.3239, 0.7947], ["Mg", 0.4128, 0.2912, 0.853], ["O", 0.732, 0.5057, 0.4901], ["Mg", 0.7376, 0.8935, 0.4282], ["O", 0.9667, 0.5573, 0.6638], ["O", 0.5547, 0.1384, 0.1205], ["O", 0.0479, 0.1661, 0.8971], ["O", 0.9493, 0.4267, 0.4132], ["Mg", 0.9574, 0.0767, 0.6176], ["O", 0.2416, 0.3218, 0.9204], ["O", 0.1841, 0.8969, 0.8561], ["Mg", 0.702, 0.19, 0.7063], ["O", 0.0082, 0.6855, 0.3977], ["O", 0.9083, 0.7847, 0.1494], ["O", 0.2291, 0.1185, 0.3444], ["O", 0.1675, 0.3709, 0.6996], ["Mg", 0.6118, 0.1036, 0.5147], ["O", 0.1869, 0.5494, 0.5382], ["O", 0.648, 0.3097, 0.2889], ["O", 0.1147, 0.6077, 0.8403], ["Hf", 0.9084, 0.0739, 0.3078], ["O", 0.4714, 0.9358, 0.9552], ["O", 0.2501, 0.0411, 0.0667], ["Mg", 0.2785, 0.3639, 0.0842], ["O", 0.6811, 0.5811, 0.6978], ["Mg", 0.8453, 0.2599, 0.4664], ["O", 0.9072, 0.9116, 0.3911], ["Mg", 0.3083, 0.7548, 0.1903], ["O", 0.7377, 0.0061, 0.9468], ["Mg", 0.4807, 0.5944, 0.7432], ["Mg", 0.9671, 0.8127, 0.518], ["O", 0.5074, 0.7117, 0.6171], ["O", 0.3065, 0.6511, 0.7535], ["O", 0.9069, 0.2511, 0.2665], ["O", 0.5043, 0.1265, 0.3792]]}, "structure_after_r2scan": {"lattice_angstrom": [[11.303, 0.005, -0.12], [0.005, 11.223, 0.191], [-0.12, 0.191, 11.493]], "sites_fractional": [["Mg", 0.003, 0.8332, 0.2974], ["Mg", 0.2269, 0.7243, 0.8981], ["Mg", 0.3411, 0.9688, 0.8465], ["Hf", 0.5548, 0.3254, 0.1328], ["Mg", 0.4035, 0.4953, 0.2977], ["O", 0.7233, 0.3201, 0.0733], ["O", 0.3735, 0.7596, 0.4425], ["O", 0.7737, 0.0457, 0.1876], ["Mg", 0.1287, 0.6478, 0.6682], ["Mg", 0.1515, 0.1705, 0.4979], ["O", 0.6243, 0.7951, 0.3258], ["Mg", 0.3482, 0.7591, 0.6184], ["O", 0.6758, 0.2667, 0.5556], ["O", 0.859, 0.7073, 0.8084], ["Mg", 0.0329, 0.784, 0.0555], ["Mg", 0.1026, 0.0098, 0.9488], ["O", 0.5273, 0.5003, 0.1634], ["Mg", 0.3002, 0.3901, 0.5667], ["O", 0.124, 0.3839, 0.1395], ["Mg", 0.7958, 0.3811, 0.2243], ["O", 0.2604, 0.597, 0.2703], ["O", 0.3781, 0.9154, 0.6854], ["O", 0.9584, 0.9024, 0.9507], ["Mg", 0.805, 0.9084, 0.0825], ["O", 0.6761, 0.8516, 0.7969], ["O", 0.5423, 0.5794, 0.3671], ["Mg", 0.6067, 0.9993, 0.8586], ["O", 0.7504, 0.0811, 0.4112], ["Mg", 0.3958, 0.0886, 0.6549], ["O", 0.7801, 0.553, 0.9824], ["O", 0.6912, 0.7592, 0.074], ["Mg", 0.1751, 0.1994, 0.7739], ["Mg", 0.6417, 0.1235, 0.2778], ["O", 0.4245, 0.3861, 0.4375], ["O", 0.2851, 0.5269, 0.9939], ["O", 0.3807, 0.9343, 0.227], ["O", 0.7704, 0.5635, 0.2491], ["O", 0.3918, 0.4245, 0.7372], ["Hf", 0.6046, 0.69, 0.4856], ["Mg", 0.8398, 0.647, 0.1157], ["O", 0.3283, 0.2025, 0.5447], ["Mg", 0.6978, 0.4116, 0.9181], ["Mg", 0.471, 0.8996, 0.3751], ["Mg", 0.7315, 0.3993, 0.6641], ["Mg", 0.1483, 0.9162, 0.6852], ["Mg", 0.535, 0.7935, 0.9967], ["Hf", 0.9381, 0.5611, 0.8989], ["Hf", 0.2408, 0.4752, 0.821], ["Mg", 0.858, 0.586, 0.4066], ["O", 0.1978, 0.747, 0.0632], ["O", 0.9576, 0.3895, 0.8926], ["Mg", 0.4519, 0.5599, 0.0179], ["O", 0.9685, 0.8806, 0.6733], ["Hf", 0.0365, 0.4305, 0.557], ["O", 0.1252, 0.0844, 0.6457], ["O", 0.4593, 0.7124, 0.1256], ["Mg", 0.9113, 0.2467, 0.7981], ["Hf", 0.2034, 0.6873, 0.4143], ["O", 0.8444, 0.0723, 0.7154], ["O", 0.5248, 0.656, 0.8995], ["O", 0.1651, 0.7871, 0.5713], ["O", 0.9759, 0.1577, 0.4589], ["Hf", 0.2084, 0.0026, 0.2278], ["Hf", 0.8541, 0.906, 0.8075], ["O", 0.9056, 0.3337, 0.636], ["Mg", 0.4233, 0.031, 0.0876], ["Mg", 0.5539, 0.8754, 0.6705], ["O", 0.3435, 0.1389, 0.8036], ["O", 0.5032, 0.3757, 0.9669], ["O", 1.0, 0.6095, 0.0512], ["O", 0.179, 0.8339, 0.2944], ["Mg", 0.067, 0.2976, 0.9935], ["O", 0.3828, 0.3144, 0.2126], ["Mg", 0.8017, 0.6302, 0.6576], ["O", 0.7847, 0.7363, 0.5106], ["Mg", 0.0553, 0.3447, 0.2986], ["Mg", 0.6035, 0.4049, 0.4397], ["O", 0.1514, 0.3422, 0.4484], ["Mg", 0.696, 0.6729, 0.875], ["Mg", 0.7303, 0.1472, 0.048], ["O", 0.5707, 0.0655, 0.6909], ["O", 0.0316, 0.0066, 0.2125], ["Mg", 0.1622, 0.5691, 0.1165], ["O", 0.5958, 0.9014, 0.5098], ["Hf", 0.61, 0.6604, 0.2133], ["Hf", 0.3771, 0.224, 0.3775], ["O", 0.7341, 0.2865, 0.8119], ["Mg", 0.4104, 0.2869, 0.8529], ["O", 0.704, 0.5263, 0.5273], ["Mg", 0.7499, 0.8947, 0.4237], ["O", 0.9679, 0.5898, 0.6123], ["O", 0.5536, 0.1429, 0.119], ["O", 0.0458, 0.1632, 0.8873], ["O", 0.924, 0.421, 0.4096], ["Mg", 0.9579, 0.0414, 0.5907], ["O", 0.2393, 0.3166, 0.9181], ["O", 0.1899, 0.8932, 0.8509], ["Mg", 0.7039, 0.1695, 0.7044], ["O", 0.018, 0.6823, 0.3939], ["O", 0.9094, 0.7945, 0.1672], ["O", 0.2269, 0.131, 0.3406], ["O", 0.1556, 0.3704, 0.695], ["Mg", 0.6157, 0.0862, 0.5151], ["O", 0.1996, 0.5503, 0.5397], ["O", 0.646, 0.3101, 0.2963], ["O", 0.1041, 0.6, 0.8327], ["Hf", 0.9076, 0.0857, 0.3071], ["O", 0.4749, 0.9477, 0.9518], ["O", 0.2407, 0.0512, 0.0637], ["Mg", 0.2807, 0.3602, 0.0781], ["O", 0.6866, 0.5316, 0.7636], ["Mg", 0.8403, 0.2669, 0.4834], ["O", 0.9256, 0.9214, 0.4195], ["Mg", 0.3128, 0.7638, 0.1905], ["O", 0.7515, 0.0189, 0.9429], ["Mg", 0.4956, 0.5747, 0.7536], ["Mg", 0.9664, 0.7808, 0.5319], ["O", 0.5205, 0.7002, 0.6343], ["O", 0.3025, 0.6468, 0.7555], ["O", 0.9164, 0.2535, 0.2421], ["O", 0.4994, 0.0976, 0.3828]]}, "run_times": ["r²SCAN and HSE06 on the channel's crystal in our DFT code (4 atoms): 11 s on 16 vCPUs (Intel Xeon).", "melt, quench and vibrations of the glass with PET-MAD, 6 runs (121 atoms): 2,111 to 2,794 s each on 4 vCPUs (AMD EPYC).", "r²SCAN relaxation of the glass in our DFT code, 6 runs (121 atoms): 128 to 686 s each on 16 vCPUs (AMD EPYC, Intel Xeon).", "levels of the glass in our DFT code, once with HSE06 and twice with dielectric-dependent PBE0, 6 runs (121 atoms): 360 to 688 s each on 16 vCPUs (AMD EPYC, Intel Xeon).", "melt and quench of the insulator on the channel with PET-MAD, 10 runs (309 atoms): 792 to 7,498 s each on 16 vCPUs (AMD EPYC, Intel Xeon).", "r²SCAN relaxation of the stack in our DFT code, 10 runs (399 atoms): 351 to 1,493 s each on 16 vCPUs (AMD EPYC, Intel Xeon)."]}